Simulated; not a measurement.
{"formula": "AgBeF3", "space_group": "C2/c", "property": "orbital make-up of the electronic states", "method": {"name": "r²SCAN, with Löwdin's projections of the states", "program": "our DFT code", "known_error": "In our tests on 61 crystals, our DFT code and VASP agreed within 0.05 eV on a centre and 1 point on a share nine times in ten, but another choice of orbitals often changes a share by 10 to 60% of itself, and typically moves a centre by 0.1 eV, or by 0.3 for an early metal's d and 0.7 for a metal's p."}, "notes": ["Our DFT code projects the states on free atoms' orbitals, made orthogonal by Löwdin's method, and our own script averages over energy, so counts and shares are approximate.", "A shell's centre is the mean energy of the middle 80% of its filled states, over all its element's atoms, and its marks are the means around their 10% and 90% points. Its count includes its share of the bonds, so a formally empty shell has one too.", "What a shell has below the lowest energy that is counted, as in the 2s bands of N, O and F, is left out, so its count can be short.", "Energies are from the valence-band top, and states are counted down to −12 eV. A shell may have gaps between its marks, so its centre is a mean and needn't be a level. Weight in a distant band can pull a mark far out, and the centre too.", "The shares of the highest filled and the lowest empty state are means over any states that are degenerate with them. Those within 0.3 eV can differ, since a flatter band nearby can outweigh that state.", "The remaining notes are on the crystal's structure and ground state.", "r²SCAN puts Cu's and Ag's filled d levels too high, so such a compound's gap is typically 1 to 2 eV too narrow, and can close."], "caution": "Some of these results are doubtful; see the notes after them.", "values": {"filled_shells": {"Ag 4d": {"electrons_per_atom": 9.9, "centre_eV": -0.72, "lower_mark_eV": -2.4, "upper_mark_eV": -0.1}, "F 2p": {"electrons_per_atom": 5.6, "centre_eV": -4.15, "lower_mark_eV": -6.1, "upper_mark_eV": -2.4}}, "shares_within_0.3_eV_of_the_valence_band_top_percent": {"Ag 4d": 83, "F 2p": 16, "the rest": 1}, "shares_within_0.3_eV_of_the_conduction_band_bottom_percent": {"F 2p": 6, "Ag 4d": 2, "the rest": 92}, "shares_of_the_highest_filled_state_percent": {"Ag 4d": 78, "F 2p": 21, "the rest": 1}, "shares_of_the_lowest_empty_state_percent": {"F 2p": 4, "Ag 4d": 2, "the rest": 94}}, "structure": {"cell": {"a": 10.107, "b": 10.256, "c": 4.756, "beta": 93.52}, "sites": [["Ag", "4e", 0, 0.1049, 0.25], ["Ag", "4e", 0, 0.7086, 0.25], ["Be", "8f", 0.209, 0.4192, 0.2747], ["F", "8f", 0.1402, 0.0903, 0.7184], ["F", "8f", 0.1372, 0.296, 0.1841], ["F", "8f", 0.163, 0.4627, 0.5736]], "relaxed_in": "r²SCAN", "starting_structure": "a calculated one from the Open Quantum Materials Database"}, "ground_state": {"method": "r²SCAN", "program": "our DFT code", "energy_above_hull_meV_per_atom": 9, "magnetic_order": "none"}, "notes_on_the_results": {"notes": ["The rest of the states lies in shells that aren't named, such as most elements' outer s, or in no orbital, as between the atoms. At the conduction-band bottom it is so large that the named shells are a poor description. Most metals' empty p shells aren't projected on, so their neighbours' counts and shares take in part of that weight."]}, "run_times": {"this_property": ["Our DFT code, r²SCAN single point with density of states (20 atoms, 96 k-points, 768-point k-mesh for the density of states): 35 s on 16 vCPUs (Intel Xeon)."]}}